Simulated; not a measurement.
{"property": "core-level binding energies and their shifts (XPS)", "molecule": "BBr3", "molecule_name": "boron tribromide", "structure_from": "One conformer of a single free molecule, which r²SCAN+rVV10 in our DFT code relaxed from the learned potential OrbMol's. Some such vapours are largely dimers, and some of these compounds may never have been made.", "series": ["Core levels of compounds of B, as free molecules, changing the ligands", "Core levels of the compounds MBr3, as free molecules, changing the central atom M"], "definition": "A binding energy is the energy that takes one electron out of that atom's core shell, with the other electrons relaxed and the nuclei held, as in the main line of an X-ray photoelectron spectrum (XPS). It counts from the vacuum level. A shift is this line less the other, so that a positive one is a higher binding energy. Its initial-state part is the change in the depth of the shell's Kohn–Sham level without a hole, and its final-state part is the rest, which is negative where the hole is better screened. Satellites, multiplets and vibrations are left out.", "method": "Plane-wave PAW DFT in VASP 6.6.1, in r²SCAN, HSE06, RPBE and PBEsol, all on that one structure, with a cutoff of 450 eV, real-space projectors, Gaussian smearing of 0.05 eV and a cube 14 Å wide, with the Coulomb kernel cut off. The PAW files are B and Br_GW. Each energy is the difference of two self-consistent total energies, with and without the hole (ΔSCF). The hole is spherical and has no spin, and the rest of the core is frozen. The runs have no spin. The electron leaves the molecule. With a hole the bands' fillings are held, with few or no empty bands, so VASP's warnings of too few bands and of their order are expected. The energy is minimised until a step gains under 3 meV, or for at most 40 steps (twice, if those still gain over 30), in PBEsol from the ground state's orbitals, and then in each other functional from the last one's. That aims at the state which grows out of the ground state, though where the hole pulls an empty level down, electrons can drift into it. Charges are Bader's, from critic2, and count the hole's own. They're only a rough guide to a shift, since a hole makes its atom's basin swell, and the border between two atoms of one element moves easily.", "scale": "The calculation gives only differences, so each functional is made to match one measured line of each element, which no shift depends on: B 1s at 199.98 eV in BCl3 gas (as given by Beach, 1985); Br 3d5/2 at 77.36 eV in HBr gas (as given by Beach, 1985).", "known_errors": "Our lab check was on free molecules. r²SCAN missed 90 measured shifts between two gases or two atoms of one by 0.14 eV on average, or 7% of their mean size (HSE06 by 0.16 eV, RPBE by 0.21 eV and PBEsol by 0.17 eV), and by 0.8 at most, and had the right sign in 86 of the 86 of 0.2 eV or more. That met our own marks. On the molecules by which we chose the PAW files, r²SCAN's shifts differed on average from those of all-electron PySCF, whose whole core relaxes, by 0.10 eV for B (3%; 5 molecules; 0.12 eV in the final-state part alone) and 0.08 eV for Br (3%; 4 molecules; 0.01 eV in the final-state part alone). A line also depends on its structure: bonds 0.02 Å shorter moved one molecule's Hf 4f by 0.22 eV.", "second_code": "PySCF repeated the shifts on the same structures, also with a spherical hole that has no spin, but always in the line's own shell, and with the whole core relaxed. Its r²SCAN has all electrons, scalar relativity (X2C), and Dyall's triple-zeta basis, with its core functions on the hole's atom. That missed 84 of our check's measured shifts by 0.14 eV on average, or 7%, where VASP's r²SCAN missed them by 0.13.", "lines": [{"line": "B 1s", "atom": "B1", "which_is": "B bonded to 3 Br", "atoms_like_it_with_itself": 1, "bond_lengths_ang": {"Br": [1.9, 1.9, 1.9]}, "binding_energy_eV": {"r²SCAN": 199.28, "HSE06": 199.3, "RPBE": 199.24, "PBEsol": 199.33}, "shifts": [{"from": "free BCl3's B bonded to 3 Cl", "eV": {"r²SCAN": -0.7, "HSE06": -0.68, "RPBE": -0.74, "PBEsol": -0.65}, "initial-state_part_in_r²SCAN_eV": -0.08, "final-state_part_in_r²SCAN_eV": -0.62}], "that_shift_in_PySCF": {"eV": {"r²SCAN": -0.72}}, "in_r²SCAN": {"bader_charge_without_and_with_the_hole_e": [1.73, 0.07]}}, {"line": "Br 3d5/2", "atom": "Br2", "which_is": "Br bonded to B", "atoms_like_it_with_itself": 3, "bond_lengths_ang": {"B": [1.9]}, "binding_energy_eV": {"r²SCAN": 76.71, "HSE06": 76.73, "RPBE": 76.62, "PBEsol": 76.7}, "shifts": [{"from": "free HBr's Br bonded to H", "eV": {"r²SCAN": -0.65, "HSE06": -0.63, "RPBE": -0.74, "PBEsol": -0.66}, "initial-state_part_in_r²SCAN_eV": 0.28, "final-state_part_in_r²SCAN_eV": -0.93}], "that_shift_in_PySCF": {"eV": {"r²SCAN": -0.6}}, "in_r²SCAN": {"bader_charge_without_and_with_the_hole_e": [-0.58, 0.12]}}], "agreement_of_the_functionals": {"shifts_whose_sign_they_agree_on": 2, "shifts_whose_sign_they_disagree_on": 0, "their_mean_span": "0.09 eV, or 14% of the shifts' mean size"}, "structure": {"about": "In Å. The atoms with lines are numbered.", "atoms": ["B1 0.00 0.00 0.00", "Br2 0.03 1.88 -0.28", "Br 0.51 -1.17 -1.40", "Br -0.54 -0.70 1.68"]}, "run_times": ["a molecule's ground state and core hole in PySCF, in r²SCAN, 2 runs (4 atoms): 44 to 58 s each on 16 vCPUs (AMD EPYC, Intel Xeon)."]}